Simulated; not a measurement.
{"formula": "Cu2GaAlSe4", "space_group": "I-42m", "property": "point defect", "of": {"defect": "Mg on Al's site"}, "method": {"name": "r²SCAN supercell at one k-point, searched from several starting structures in PBEsol, corrected for its size, and set against HSE06's band edges", "program": "VASP 6.6.1, with our DFT code for the band edges and the permittivity, and pydefect 0.10.1 for the correction", "known_error": "Twenty-four acceptors' levels were 0.26 eV from measured ones on average, and mostly too deep; formation energies were 0.5 eV off for Schottky and Frenkel pairs, nearly all in halides, and a like calculation of neutral oxygen vacancies was 0.8 eV off."}, "notes": ["Charges from +1 to −1 were calculated, in a supercell of 48 atoms whose images lie 10.4 Å apart. There, at one mean-value k-point, away from Γ, VASP relaxed eight defect structures with PBEsol, and then, with r²SCAN, the best at each charge that the defect held. A relaxation stops, often at its first step in the second functional, once it is predicted to gain under 4 meV more in the first or 8 meV in the second, and that gain is counted. One that runs out of steps may have up to 50 meV left. The size correction (after Kumagai and Oba) uses a static permittivity of 9.9 to 10.7 by axis.", "Only the nearest neighbours are listed, so longer bonds may be left out.", "The remaining notes are on the crystal's structure and ground state.", "r²SCAN puts Cu's and Ag's filled d levels too high, so such a compound's gap is typically 0.6 to 1.1 eV too narrow, and can close."], "caution": "Some of these results are doubtful; see the notes after them.", "values": {"host_band_gap_eV": 1.37, "stable_charges": [0, -1], "further_charges_may_be_stable": true, "transition_levels": [{"charges": "0/-1", "above_valence_band_eV": null, "below_conduction_band_eV": null}], "formation_energy_with_fermi_level_at_valence_band_top_eV": {"0": null, "-1": 0.75}, "formation_energy_with_fermi_level_in_mid_gap_eV": 0.07, "growth_for_these_energies": {"favours_the_defect": "most", "chemical_potentials_from_elements_at_0_K_eV": {"Mg": -2.79, "Al": -2.37}, "in_equilibrium_with": ["the phases into which the crystal would decompose, in its place", "solid CuAlSe₂ from the Materials Project", "solid CuGaSe₂ from the Materials Project", "solid MgSe from the Materials Project", "solid Cu₂GaSe₃ from OQMD"]}}, "structure": {"cell": {"a": 5.542, "c": 11.294}, "sites": [["Cu", "4d", 0, 0.5, 0.25], ["Ga", "2a", 0, 0, 0], ["Al", "2b", 0, 0, 0.5], ["Se", "8i", 0.2481, 0.2481, 0.3728]], "relaxed_in": "r²SCAN", "starting_structure": "a calculated one from the Alexandria database"}, "ground_state": {"method": "r²SCAN", "program": "our DFT code", "energy_above_hull_meV_per_atom": 13, "magnetic_order": "none"}, "notes_on_the_results": {"notes": ["Aligned by the mean electrostatic potential, HSE06's valence-band top lies 0.63 eV below r²SCAN's, and its conduction-band bottom 0.12 eV above r²SCAN's, whose gap is 0.62 eV with the supercell's settings. Unless it is said below, a deep level stays put while those edges move, so its depth changes by that edge's shift.", "The level (0/−1) isn't settled: at a charge of 0, the search for a trapped hole found only one that has at most a quarter of its orbital on any one atom, and whose depth this method can't give. It isn't known whether the defect can turn positive.", "At a charge of −1, it has 4 Se at 2.53 Å, where Al had 4 Se at 2.42 Å.", "These energies put the crystal 13 meV per atom above its competing phases of other formulas, which is within the functional's error, so it is taken as level with them, which narrows the chemical potentials' range or fixes them.", "These further numbers aren't settled. By r²SCAN's own states, at +1, 0 and −1, (0/−1) lies 0.06 eV inside the valence band. A carrier in a wide orbital is counted from its band edge there, and moves with it from r²SCAN to HSE06. The energy of a hole in a wide orbital depends on the cell. At its one k-point, the perfect crystal's highest filled level lies 0.27 eV below the valence-band top. At a charge of 0 the search for a trapped hole found one that is bound by 0.25 eV, but only 17% of it lies on its leading atom. The distortion that traps the hole costs 0.10 eV, so that its light would peak at 1.01 eV.", "These numbers aren't settled, and are only for information. With the Fermi level at the valence-band top, the formation energy came out at 0.68 eV or less at a charge of 0. A bound isn't a run's energy, but that of the next charge with a weakly bound carrier added.", "With the Fermi level at the valence-band top, the formation energy is 1.23 eV at a charge of +1. By these runs that charge is never stable, and in a larger cell the defect may not keep it.", "With the Fermi level less than 0.61 eV below the conduction-band bottom its energy is below zero, so it would form until it had pushed the Fermi level back.", "The remaining notes are on the crystal's structure and ground state.", "Another structure of this formula, one from the Materials Project in space group I-4, lies 12 meV per atom below the crystal."]}, "run_times": {"this_property": ["Our DFT code, r²SCAN single point (8 atoms, 75 k-points): 7 s on 4 vCPUs (AMD EPYC).", "Our DFT code, HSE06 single point with band energies (8 atoms, 5×5×5 k-mesh, bands at 1 k-point): 75 s on 16 vCPUs (AMD EPYC).", "Our DFT code, r²SCAN single point with band energies (8 atoms, 147 k-points, bands at 4 k-points): 8 s on 4 vCPUs (AMD EPYC).", "Our DFT code, r²SCAN DFPT Γ-point phonons, permittivity and Born charges with their ground state (8 atoms, 245 k-points, further k-points of its own for the field's response): 2.5 min on 16 vCPUs (Intel Xeon).", "pydefect, finite-size charge corrections, 13 runs: 2 to 3 s each on 4 vCPUs (AMD EPYC), summing to 28 s.", "Its runs, timed or not, include those on the perfect crystal, and any on an element, but not those behind its hull of competing phases."]}}